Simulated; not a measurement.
{"formula": "RbAg3Cd(CN)6", "space_group": "P312", "property": "orbital make-up of the electronic states", "method": {"name": "r²SCAN, with Löwdin's projections of the states", "program": "our DFT code", "known_error": "In our tests on 61 crystals, our DFT code and VASP agreed within 0.05 eV on a centre and 1 point on a share nine times in ten, but another choice of orbitals often changes a share by 10 to 60% of itself, and typically moves a centre by 0.1 eV, or by 0.3 for an early metal's d and 0.7 for a metal's p."}, "notes": ["Our DFT code projects the states on free atoms' orbitals, made orthogonal by Löwdin's method, and our own script averages over energy, so counts and shares are approximate.", "A shell's centre is the mean energy of the middle 80% of its filled states, over all its element's atoms, and its marks are the means around their 10% and 90% points. Its count includes its share of the bonds, so a formally empty shell has one too.", "What a shell has below the lowest energy that is counted, as in the 2s bands of N, O and F, is left out, so its count can be short.", "In our tests against measurement (in arXiv:1505.05245 and arXiv:2007.11150), r²SCAN put the d states of Zn and Cd 1.6 to 3.2 eV too high.", "Energies are from the valence-band top, and states are counted down to −12 eV, or −17 for Rb 4p and Cd 4d. A shell may have gaps between its marks, so its centre is a mean and needn't be a level. Weight in a distant band can pull a mark far out, and the centre too.", "The shares of the highest filled and the lowest empty state are means over any states that are degenerate with them. Those within 0.3 eV can differ, since a flatter band nearby can outweigh that state.", "These states are calculated without spin–orbit coupling, which would split Rb 4p.", "The remaining notes are on the crystal's structure and ground state.", "The gap in r²SCAN is typically 20 to 30% too narrow, by our tests."], "caution": "Some of these results are doubtful; see the notes after them.", "values": {"filled_shells": {"Rb 4p": {"electrons_per_atom": 6.0, "centre_eV": -9.4, "lower_mark_eV": -9.4, "upper_mark_eV": -9.3}, "Ag 4d": {"electrons_per_atom": 9.7, "centre_eV": -2.73, "lower_mark_eV": -4.7, "upper_mark_eV": -1.5}, "Cd 4d": {"electrons_per_atom": 9.9, "centre_eV": -6.72, "lower_mark_eV": -7.8, "upper_mark_eV": -4.4}, "C 2p": {"electrons_per_atom": 2.5, "centre_eV": -3.31, "lower_mark_eV": -6.0, "upper_mark_eV": -1.9}, "N 2p": {"electrons_per_atom": 3.7, "centre_eV": -3.31, "lower_mark_eV": -6.4, "upper_mark_eV": -2.0}}, "shares_within_0.3_eV_of_the_valence_band_top_percent": {"Ag 4d": 47, "C 2p": 12, "N 2p": 5, "the rest": 35}, "shares_within_0.3_eV_of_the_conduction_band_bottom_percent": {"C 2p": 27, "N 2p": 26, "Ag 4d": 1, "the rest": 46}, "shares_of_the_highest_filled_state_percent": {"Ag 4d": 45, "C 2p": 14, "N 2p": 6, "Cd 4d": 1, "the rest": 34}, "shares_of_the_lowest_empty_state_percent": {"C 2p": 27, "N 2p": 26, "the rest": 46}}, "structure": {"cell": {"a": 7.054, "c": 8.305}, "sites": [["Rb", "1a", 0, 0, 0], ["Ag", "3k", 0.8179, 0.1821, 0.5], ["Cd", "1c", "1/3", "2/3", 0], ["C", "6l", 0.3496, 0.0219, 0.7085], ["N", "6l", 0.0708, 0.4073, 0.8271]], "relaxed_in": "r²SCAN", "starting_structure": "a calculated one from the Materials Project"}, "ground_state": {"method": "r²SCAN", "program": "our DFT code", "energy_above_hull_meV_per_atom": 313, "magnetic_order": "none"}, "notes_on_the_results": {"notes": ["The highest energy at which Rb 4p holds most of the states is −9.37 eV, and the next band begins 1.45 eV above that.", "The rest of the states lies in shells that aren't named, such as most elements' outer s, or in no orbital, as between the atoms. At the conduction-band bottom it is so large that the named shells are a poor description. Most metals' empty p shells aren't projected on, so their neighbours' counts and shares take in part of that weight."]}, "run_times": {"this_property": ["Our DFT code, r²SCAN single point with density of states (17 atoms, 48 k-points, 567-point k-mesh for the density of states): 28 s on 16 vCPUs (AMD EPYC)."]}}